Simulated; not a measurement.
{"formula": "ScHfCo2", "space_group": "P4/mmm", "property": "optical response and colour of a metal", "method": {"name": "r²SCAN", "program": "dft", "known_error": "In our tests on 21 metals, its reflectance near 633 nm missed the measured one by 4 percentage points in the median, but by 19 to 28 in copper, TiN and AuAl₂, and in an earlier test by 38 in VN."}, "notes": ["The spectrum is that of independent particles, without local fields or spin–orbit coupling. The free electrons' damping isn't calculated, but taken as 0.1 eV. The transitions between bands are smeared by 0.1 eV, and their lifetimes, which would smooth peaks and dips, are left out.", "A reflectance is a flat surface's at normal incidence, and the colour is that of its mirror reflection in daylight. They and ε are means over polarisations. The film is free-standing and has that mean ε, and the sunlight is AM1.5G. The sphere is far smaller than the wavelength, and a value for a range is a mean over photon energy.", "These are the figures of the magnetic order that is given, and can change much with that order. The plasma energy and colour can be far off if the moments are false.", "The lowest plasmon is taken as the first energy at which ε₁ rises through zero with an ε₂ under 2, or under 5 if that zero is sharp. The strongest peak of energy loss can lie far higher. Over 8 eV ε₁ often grazes zero, so the plasmon can be many eV wide, and another zero could have counted. Its energy hasn't been tested against measurement.", "The remaining notes are on the crystal's structure and ground state.", "r²SCAN can give a metal moments that are too large, or that the real one lacks, and can choose the wrong order."], "structure": {"cell": {"a": 4.46, "c": 3.143}, "sites": [["Sc", "1a", 0, 0, 0], ["Hf", "1c", 0.5, 0.5, 0], ["Co", "2e", 0, 0.5, 0.5]], "relaxed_in": "r²SCAN", "starting_structure": "a calculated one from the Open Quantum Materials Database"}, "values": {"unscreened_plasma_energy_of_free_electrons_eV": 4.94, "least_unscreened_plasma_energy_over_polarisations_eV": 4.89, "polarisation_of_plasmon_and_onset": "none, as they are those of the mean ε", "lowest_plasmon_eV": 14.4, "interband_onset_eV": null, "reflectance_percent": {"450 nm": 49, "550 nm": 45, "633 nm": 42, "650 nm": 42}, "permittivity_at_633_nm": {"ε1": 9.3, "ε2": 14}, "interband_ε2": {"0.5 eV": 19, "0.75 eV": 6.1, "1 eV": 5.0, "1.25 eV": 9.3, "1.5 eV": 13, "2 eV": 13, "3 eV": 19, "5 eV": 12}, "colour_CIELAB": {"L*": 73, "a*": -2, "b*": -4, "C*": 5}, "sunlight_absorbed_by_an_opaque_piece_percent": 51, "daylight_through_a_10_nm_film_percent": 27, "width_of_hyperbolic_range_eV": 0.0, "absorption_of_a_small_sphere_in_water_um2_per_um3": {"400 to 700 nm": 10, "700 to 1350 nm": 8.2}, "mean_interband_ε2_from_800_to_2500_nm": 8.8}, "ground_state": {"method": "r²SCAN", "program": "dft", "energy_above_hull_meV_per_atom": 0, "magnetic_order": "ferromagnetic"}, "notes_on_the_results": {"notes": ["The free electrons' plasma energy is 4.94 eV (5.0 across c and 4.9 along c). The mean ε₁ first rises through zero at 1.08 eV, but with an ε₂ of 7.8 that is too damped to count as a plasmon. The lowest zero that is sharp, or has little loss, is the plasmon at 14.40 eV.", "Up to 8 eV, the mean ε₂ of the transitions between bands has local peaks of 19 at 2.8 eV and 15 at 4.2 eV. It is already over 1 at 0.3 eV, the lowest energy that is looked at, so no onset is given. A clear window, in which it stays under 1 just above the plasmon, is looked for only where the plasmon lies under 5 eV.", "Between 0.5 and 5 eV, a small sphere of it in water absorbs with its most prominent peak at 1.02 eV, where its cross-section for each volume is 15 μm² per μm³ and ε is −3.3 + 6.9i for the polarisation that absorbs most. By 5 eV that cross-section has risen further, to 43. The sphere's plasmon needs ε₁ near −3.5 and a small ε₂."]}, "run_times": {"this_property": ["r²SCAN single point with independent-particle optics (4 atoms, 3,328 k-points, 832-point k-mesh for the optics, 78 bands, k·p interpolation between the k-points, spin-polarised): 3.1 min on 4 vCPUs (Intel Xeon)."]}}